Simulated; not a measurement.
{"formula": "CaMnSn", "space_group": "P4/nmm", "property": "band gap", "method": {"name": "HSE06, without phonons or spin–orbit coupling", "program": "dft", "known_error": "We have no test on such magnets, and in our tests on 44 magnetic insulators of 3d metals HSE06 missed the measured gap by 0.7 eV on average."}, "notes": ["Whether the gap is direct is judged in the zone of the magnetic cell, which is twice as large as the crystal's primitive cell and folds its bands.", "HSE06 can hold up moments and open a false gap in a compound that is really a metal, as many with one d electron or a mixed valence are.", "HSE06 with spin–orbit coupling isn't set up here for magnets.", "Spin–orbit coupling, which is left out, may change this gap.", "The remaining notes are on the crystal's structure and ground state.", "The ground state's two gaps alone don't show whether spin–orbit coupling has inverted the bands.", "r²SCAN can choose the wrong magnetic order, or give one to a crystal that really has none."], "caution": "The crystal's structure or ground state is in some doubt; see the notes after the results.", "values": {"band_gap_eV": 0.48, "gap_type": "indirect, but nearly direct", "least_direct_gap_eV": 0.49, "band_gap_with_spin_orbit_eV": null}, "structure": {"origin_choice": 2, "cell": {"a": 4.507, "c": 7.428}, "sites": [["Ca", "2c", 0.25, 0.25, 0.3267], ["Mn", "2a", 0.75, 0.25, 0], ["Sn", "2c", 0.25, 0.25, 0.7737]], "relaxed_in": "r²SCAN", "starting_structure": "a measured one from the Crystallography Open Database"}, "ground_state": {"method": "r²SCAN", "program": "dft", "energy_above_hull_meV_per_atom": 0, "band_gap_eV": 0.29, "band_gap_with_spin_orbit_eV": 0.27, "magnetic_order": "antiferromagnetic"}, "notes_on_the_results": {"notes": ["The remaining notes are on the crystal's structure and ground state.", "Calculated moments can open a gap as narrow as this crystal's in one that is really a metal, as r²SCAN's do in TaSe₂, though a real gap may also be wider."]}, "run_times": {"this_property": ["HSE06 single point with band energies, 2 runs (12 atoms, 36 k-points, spin-polarised): 45 s (bands at 3 k-points) and 49 s (bands at 4 k-points) on 16 vCPUs (AMD EPYC).", "HSE06 single point (12 atoms, 36 k-points, spin-polarised): 89 s on 16 vCPUs (AMD EPYC).", "Together these used 49 vCPU-minutes."]}}